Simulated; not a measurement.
{"formula": "SrCu4Sb2", "space_group": "R-3m", "property": "electric field gradients and quadrupole couplings", "method": {"name": "r²SCAN", "program": "dft", "known_error": "In our tests on 74 crystals, 83 quadrupole couplings of various elements lay typically 10% from the measured ones, and within 25% four times in five, though small ones can be far off."}, "notes": ["The gradients are for atoms at rest. Vzz is the tensor's principal value of largest size. A coupling is the size of eQVzz/h, for the isotope's tabulated quadrupole moment Q (Stone, IAEA, INDC(NDS)-0833, 2021). A site's number counts its element's sites in the structure's order.", "Spin–orbit coupling is left out, which can move the gradients at and beside Sb. In our tests it moved some heavy elements' by next to nothing, and Bi's in Bi₂Se₃ by over half."], "caution": "Some of these results are doubtful; see the notes after them.", "structure": {"cell": {"a": 4.344, "c": 24.938}, "sites": [["Sr", "3a", 0, 0, 0], ["Cu", "6c", 0, 0, 0.1413], ["Cu", "6c", 0, 0, 0.4478], ["Sb", "6c", 0, 0, 0.2468]], "relaxed_in": "r²SCAN", "starting_structure": "a calculated one from the Alexandria database"}, "values": {"sites": {"Sr": {"Vzz_1e21_V_per_m2": -1.5, "asymmetry": 0.0, "isotope": "87Sr", "quadrupole_coupling_size_MHz": 11.0, "highest_NQR_line_MHz": 1.84}, "Cu1": {"Vzz_1e21_V_per_m2": 0.61, "asymmetry": 0.0, "Vzz_axis": "along c (towards a neighbouring Sb)", "isotope": "63Cu", "quadrupole_coupling_size_MHz": 3.23, "highest_NQR_line_MHz": 1.62}, "Cu2": {"Vzz_1e21_V_per_m2": 2.49, "asymmetry": 0.0, "Vzz_axis": "along c (towards a neighbouring Cu)", "isotope": "63Cu", "quadrupole_coupling_size_MHz": 13.3, "highest_NQR_line_MHz": 6.63}, "Sb": {"Vzz_1e21_V_per_m2": null}}}, "ground_state": {"method": "r²SCAN", "program": "dft", "energy_above_hull_meV_per_atom": 64, "magnetic_order": "none"}, "notes_on_the_results": {"notes": ["In 10²¹ V/m², Vzz comes out as −0.01 (asymmetry 0.00) at Sb. That isn't given as a value, since it changes much with the k-points.", "By Löwdin's projections, Cu1's d orbitals hold 9.81 electrons, and dxy + dx²−y² − (dxz + dyz)/2 − dz² is +0.01, with z along the axis of Vzz; Cu2's d orbitals hold 9.80 electrons, and dxy + dx²−y² − (dxz + dyz)/2 − dz² is −0.04, with z along the axis of Vzz. These counts move charge from anions to cations, so they compare only between sites with like neighbours, and to about 0.03 electron. A positive imbalance makes Vzz more positive, but uneven p orbitals, which aren't counted, often outweigh it.", "At Sr, a coarser mesh of k-points may change the gradient by up to a quarter, or by 0.04 × 10²¹ V/m² where it is small."]}, "run_times": {"this_property": ["r²SCAN single point with electric field gradients (7 atoms, 3,200 k-points): 16 s on 16 vCPUs (Intel Xeon).", "r²SCAN single point with electric field gradients (7 atoms, 1,350 k-points): 42 s on 4 vCPUs (Intel Xeon).", "r²SCAN single point (7 atoms, 722 k-points): 38 s on 4 vCPUs (Intel Xeon).", "Together these used 9.6 vCPU-minutes."]}}